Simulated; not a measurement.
{"formula": "GdPdBi", "space_group": "F-43m", "property": "lattice thermal conductivity", "of": {"temperature_K": 600}, "method": {"name": "the phonons' Boltzmann equation with three-phonon, four-phonon and isotope scattering but none by spins, and wave-like tunnelling between branches, on forces from r²SCAN+rVV10", "program": "The DFT code, phono3py 4.13 and FourPhonon 1.3, with our own scripts for the force constants", "known_error": "In our test of r²SCAN near 300 K on 44 crystals that are bonded in three dimensions, it lay typically 13% above single crystals' measured values and 50% above polycrystals', and one in ten was off by a factor of 2. None of those was a metal or a magnet, or held hydrogen."}, "notes": ["The crystal is taken as perfectly ordered, and any mixing of its elements on one kind of site, as in a solid solution, would usually lower the conductivity, and greatly if their masses differ widely.", "The conductivity is a mean over directions, for the perfect lattice as it is at 0 K, whether or not that survives to this temperature.", "The force constants were fitted to the forces in 78 randomly displaced supercells, without the long-range forces of Born charges, for which the crystal's gap in r²SCAN+rVV10 is too narrow.", "The strongest bonds set the cubic forces' share, which says little of a loosely held atom.", "The carriers' medians are weighted by the heat that each mode carries, and that of the free path needn't be the product of the other two. These medians follow whichever modes still carry the heat, so more scattering can raise them.", "Branches are counted from the lowest at each wavevector.", "The phonons' mesh has 4,913 wavevectors, and a listed mode's share of the heat is that of all its equivalent wavevectors together. The modes nearest Γ also stand for the longer waves that the mesh misses, so their shares, and those of the lowest frequencies, depend on the mesh.", "Tunnelling between branches is in the conductivity, and is left out of the shares of the heat and of the medians.", "The grains' walls are taken to scatter every phonon.", "The heat capacity and the diffusivity too are the vibrations' alone.", "Wavevectors q are in the reciprocal axes of the conventional cell.", "The vibrations are calculated without spin–orbit coupling, which can shift them with such heavy atoms.", "The remaining notes are on the crystal's structure and ground state.", "The ground state's two gaps alone don't show whether spin–orbit coupling has inverted the bands.", "Without spin–orbit coupling, the gap in r²SCAN+rVV10 of a compound of Pb, Bi or Po can be far wider than the real one, as it is in PbTe and Bi₂Te₃.", "With spin–orbit coupling a gap in r²SCAN+rVV10 is usually too narrow, unless the bands are inverted, so it needn't be nearer the real one than the gap without.", "r²SCAN+rVV10 can choose the wrong magnetic order, or give one to a crystal that really has none."], "values": {"conductivity_W_per_m_K": 3.1, "isotopically_pure_conductivity_W_per_m_K": 3.1, "conductivity_in_100_nm_grains_W_per_m_K": 2.3, "frequency_below_which_heat_is_carried_in_100_nm_grains_cm-1": {"50%": 62, "90%": 113}, "percent_of_heat_by_the_lowest_three_branches_in_100_nm_grains": 78, "lattice_thermal_diffusivity_mm2_per_s": 1.9, "isochoric_heat_capacity_MJ_per_m3_K": 1.65, "heat_carriers": {"median_free_path_nm": 15, "median_speed_km_per_s": 1.9, "median_lifetime_ps": 6.2, "percent_of_heat_capacity_that_carries_half_the_heat": 2.4}, "frequency_below_which_heat_is_carried_cm-1": {"50%": 52, "90%": 107}, "percent_of_heat_by_frequency_cm-1": {"0 to 20": 21, "20 to 40": 19, "40 to 60": 18, "60 to 80": 18, "80 to 100": 12, "100 to 120": 8, "over 120": 4}, "percent_of_heat_by_branch": {"1": 23, "2": 25, "3": 35, "4": 5, "5": 3, "6": 7, "7 to 9": 1}, "modes_that_carry_the_most_heat": [{"branch": 3, "at": "q = (1/17, 1/17, 1/17)", "equivalent_wavevectors": 8, "frequency_cm-1": 19, "speed_km_per_s": 3.7, "lifetime_ps": 78, "percent_of_heat": 5.7}, {"branch": 3, "at": "q = (2/17, 0, 0)", "equivalent_wavevectors": 6, "frequency_cm-1": 22, "speed_km_per_s": 3.7, "lifetime_ps": 70, "percent_of_heat": 3.5}, {"branch": 2, "at": "q = (1/17, 1/17, 1/17)", "equivalent_wavevectors": 8, "frequency_cm-1": 10, "speed_km_per_s": 2.0, "lifetime_ps": 140, "percent_of_heat": 2.9}, {"branch": 1, "at": "q = (1/17, 1/17, 1/17)", "equivalent_wavevectors": 8, "frequency_cm-1": 10, "speed_km_per_s": 2.0, "lifetime_ps": 140, "percent_of_heat": 2.9}, {"branch": 3, "at": "q = (3/17, 1/17, 1/17)", "equivalent_wavevectors": 24, "frequency_cm-1": 36, "speed_km_per_s": 3.5, "lifetime_ps": 17, "percent_of_heat": 2.4}, {"branch": 3, "at": "q = (2/17, 2/17, 0)", "equivalent_wavevectors": 12, "frequency_cm-1": 30, "speed_km_per_s": 3.6, "lifetime_ps": 25, "percent_of_heat": 2.0}, {"branch": 1, "at": "q = (2/17, 0, 0)", "equivalent_wavevectors": 6, "frequency_cm-1": 12, "speed_km_per_s": 1.9, "lifetime_ps": 120, "percent_of_heat": 1.7}, {"branch": 2, "at": "q = (2/17, 0, 0)", "equivalent_wavevectors": 6, "frequency_cm-1": 12, "speed_km_per_s": 1.9, "lifetime_ps": 120, "percent_of_heat": 1.7}], "heat_capacity_weighted_anharmonic_linewidth_percent_of_frequency": 1.9, "cubic_forces_at_classical_thermal_displacements_percent_of_harmonic": 24, "four_phonon_percent_of_heat_carrying_phonons_scattering": 14, "tunnelling_percent_of_conductivity": 2}, "structure": {"cell": {"a": 6.694}, "sites": [["Gd", "4a", 0, 0, 0], ["Pd", "4c", 0.25, 0.25, 0.25], ["Bi", "4b", 0.5, 0.5, 0.5]], "relaxed_in": "r²SCAN+rVV10", "starting_structure": "a calculated one from the Materials Project"}, "ground_state": {"method": "r²SCAN+rVV10", "program": "dft", "energy_above_hull_meV_per_atom": 0, "magnetic_order": "antiferromagnetic"}, "notes_on_the_results": {"notes": ["The forces are those of the antiferromagnetic state that was calculated, at 0 K. Its spins then have less symmetry than the crystal, so the fit averages the force constants over their domains, and misses the harmonic forces by 0.7%. Heat that the spins carry is left out, and so is their scattering of phonons. That scattering would lower the lattice's part, above all where the spins are disordered. In our test at 300 K, MnF₂, MnO and MnTe, and NiO and Fe₂O₃ with a U, came out at 0.7 to 1.4 times their measured conductivities, but Cr₂O₃ at 3.4 times.", "The conductivity would be 23% higher without four-phonon scattering, and 2% lower in the relaxation-time approximation.", "Our own correction for the longest sound waves, which phono3py's mesh samples poorly, gives 9% of the conductivity.", "By the fitted force constants, the lowest optical mode at Γ is 121 cm⁻¹, with 55% of its kinetic energy on Bi, 32% on Gd and 12% on Pd; and the lowest mode of the waves that double the cell, at L, is 64 cm⁻¹, moving the atoms mostly across the wavevector, with 37% of its kinetic energy on Pd, 37% on Bi and 26% on Gd. A mode can be low because its atoms are heavy, so these shares needn't show which atom is held most loosely.", "A separate calculation of its harmonic spectrum, by frozen waves, found no imaginary mode at its own wavevectors."]}, "run_times": {"this_property": ["Drawing of randomly displaced supercells: 1 s on 4 vCPUs (AMD EPYC).", "r²SCAN+rVV10 single point, 82 runs (spin-polarised): from 23 s (18 atoms, 3×3×3 k-mesh) to 2.6 min (30 atoms, 80 k-points) on 16 vCPUs (AMD EPYC), summing to 75 min.", "phono3py and FourPhonon, phonon Boltzmann transport with three-phonon scattering and randomly sampled four-phonon processes, after a fit of force constants to given forces (3 atoms, 4,913 three-phonon q-points): 1.7 min on 16 vCPUs (AMD EPYC).", "Together these used 20 vCPU-hours."]}}